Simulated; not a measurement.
{"material": "amorphous SiO₂/largely crystalline HfO₂ with an oxide layer of 75% Ba and 25% Ag", "family": "dipole layers between amorphous silica and largely crystalline hafnia", "design": {"dopant": "Ba", "codopant": "Ag", "share": 25}, "added_cations_1e14_per_cm2": {"Ag": 1.81, "Ba": 5.44}, "method": "Learned potentials made this structure. NEP89 quenched the two films, and PET-MAD relaxed them, and then, with every mass set to 25 u, melted the middle of the stack at 5000 K, held it at 3200 K for 4.5 ps, cooled it to 1400 K in 9 ps and then to 100 K, and relaxed it. r²SCAN at 500 eV (PAW, Γ point, dipole correction) then relaxed it for up to 12 steps, towards 0.12 eV/Å. Atoms tagged 0 stayed where the potentials put them, and those tagged 2 moved as one body. The undoped stacks' and crystalline oxides' values were calculated beforehand in the DFT code, with the same PAW files. A threshold shift is the vacuum step of a blank, which is the same stack with a layer of HfO₂, less this stack's.", "check_against_measurements": "This method missed its check: for six elements, differences between mean shifts were 0.32 V off, where 0.25 was allowed and predicting no change gives 0.44. That supports a large change's direction, and not its size. The other quantities are unchecked. No measured shift was compared for Ag. No measured shift was compared for Ba.", "limits": "There is no silicon channel, gate metal or fixed charge, and the layer was put at the interface by hand. The potentials have no explicit long-range electrostatics. PET-MAD's energies favour large dipoles more than r²SCAN's do, so it probably exaggerates differences between layers. The slab's free faces can set its gap. The melt's height is fixed by an assumed volume for each oxide, which the added thickness mostly repeats.", "note": "This is one small glass. Its step scatters from glass to glass by 0.6 to 1.2 V, depending on the layer, so only the mean of many is a prediction. A state's shares are as the DFT code divides it among the atoms, and another division would give other shares.", "zero_of_the_shifts": "The blank only adds HfO₂ to HfO₂, which should shift nothing, yet its vacuum step lies 0.26 ± 0.05 V from that of the stack with no layer, for an unknown cause. So the zero of these shifts is unsure by about that much, and those from the blank were mostly more negative than the measured ones.", "threshold_shift_of_all_cells_V": {"mean": -1.365, "standard_error": 0.095, "cells": 126, "mean_from_the_stack_with_no_layer": -1.102}, "r2SCAN": {"vacuum_step_hafnia_less_silica_eV": -1.529, "slab_gap_eV": 2.101, "highest_filled_state_shares": {"O": 0.94, "Si": 0.03, "Hf": 0.0, "Ba": 0.03, "Ag": 0.0}, "lowest_empty_state_shares": {"O": 0.36, "Si": 0.03, "Hf": 0.02, "Ba": 0.11, "Ag": 0.49}, "threshold_shift_V": -0.248, "largest_force_left_eV_per_angstrom": 0.102, "dopants": {"Ag": {"effective_coordination_number": 2.06, "oxygen_bond_angstrom": 2.232, "share_of_its_oxygens_on_Si": 0.75, "share_of_its_oxygens_on_Hf": 0.25}, "Ba": {"effective_coordination_number": 5.92, "oxygen_bond_angstrom": 2.71, "share_of_its_oxygens_on_Si": 0.68, "share_of_its_oxygens_on_Hf": 0.43}}, "Si_O_Si_bridges": 40, "oxygens_on_one_Si": 16, "O_O_bonds": 0}, "structure_from_the_learned_potentials": {"cell_angstrom": [10.5, 10.5, 30.0], "elements": "O O Si O Si Si Si O O O O Si O O O O O O O Si O Si O Si O Si Si O O Si O Si O O O O O Si O O Si O Si Si O O Si O O O O Si Si O O O Si O Si O O O O O O O O Si O Si Si O O O O O Hf O O Hf Hf Hf O O Hf O O O O O Hf O O Hf Hf Hf Hf O O O O O Hf O Hf O O O Hf O O O O O O O Hf Hf Hf Hf Hf O Hf Hf O O O O O O Hf O O Hf O O O Hf O O Hf O O O O O O Ba Ba Ag Ba Ag Ba O O O O Ba Ba", "tags": "101011100100100101101010100100100100001110111010000001001110011101100010112121111111211222211212121111211221211222221111112121111111211112211111111111111111111", "positions_angstrom": [[3.542, 1.335, 10.273], [4.858, 1.587, 7.827], [3.837, 7.637, 10.274], [4.294, 5.002, 6.905], [0.631, 2.056, 13.234], [3.315, 1.145, 11.889], [8.532, 8.215, 16.431], [9.667, 4.363, 6.31], [8.791, 8.791, 8.453], [9.905, 1.147, 13.714], [9.619, 6.216, 7.973], [8.195, 3.984, 6.931], [1.532, 6.579, 12.213], [8.882, 0.385, 5.359], [7.023, 5.058, 6.574], [10.305, 2.992, 10.0], [2.601, 3.229, 6.094], [5.058, 8.482, 11.013], [3.704, 10.118, 12.485], [2.325, 1.642, 6.195], [0.543, 8.84, 12.608], [7.65, 1.052, 6.204], [3.703, 4.372, 15.965], [9.894, 7.629, 8.71], [10.141, 7.834, 16.404], [5.708, 5.776, 7.162], [1.197, 8.036, 6.434], [9.593, 5.294, 11.197], [0.794, 8.129, 8.031], [0.125, 5.529, 6.879], [3.82, 6.162, 11.028], [8.999, 10.402, 8.459], [2.305, 1.253, 7.798], [8.022, 9.727, 16.291], [0.942, 1.291, 5.452], [7.701, 0.554, 7.756], [5.988, 5.991, 8.75], [3.509, 1.893, 8.705], [6.318, 10.46, 12.648], [7.85, 7.664, 12.621], [2.628, 5.388, 11.858], [0.524, 9.231, 5.581], [0.929, 6.73, 16.644], [6.802, 7.281, 13.765], [0.095, 3.449, 12.598], [8.339, 3.732, 8.527], [1.069, 7.944, 11.396], [3.242, 3.494, 8.714], [4.696, 9.592, 7.271], [5.389, 7.23, 6.501], [7.774, 2.646, 6.152], [4.857, 0.524, 6.569], [4.173, 8.086, 7.178], [7.679, 2.885, 10.882], [3.883, 7.493, 8.672], [3.593, 0.827, 5.586], [8.742, 2.622, 9.734], [7.95, 7.863, 17.93], [0.164, 4.143, 11.072], [1.544, 5.079, 7.539], [6.196, 0.616, 5.671], [4.093, 2.132, 12.893], [1.743, 4.466, 10.85], [10.3, 7.764, 10.315], [0.556, 6.672, 5.813], [8.998, 0.888, 9.759], [3.035, 4.626, 13.19], [10.387, 0.167, 5.938], [2.803, 8.039, 6.318], [2.924, 4.26, 7.309], [5.189, 9.347, 12.437], [10.269, 0.291, 7.549], [4.91, 2.768, 21.388], [8.38, 0.906, 21.82], [5.984, 4.503, 22.818], [5.472, 0.786, 18.286], [1.709, 6.249, 23.795], [4.909, 6.26, 21.375], [2.015, 2.776, 18.107], [1.282, 6.19, 20.166], [6.663, 2.555, 18.109], [3.49, 7.963, 17.913], [6.834, 2.62, 16.107], [8.407, 8.108, 21.826], [9.394, 1.001, 23.572], [7.425, 2.681, 20.175], [9.964, 9.728, 19.178], [5.982, 1.003, 22.825], [8.18, 2.75, 23.919], [3.038, 8.001, 23.756], [6.872, 6.255, 22.199], [1.43, 2.465, 14.598], [5.434, 8.237, 13.661], [1.709, 9.747, 23.798], [3.967, 8.008, 21.896], [6.872, 2.752, 22.2], [1.389, 2.764, 20.104], [8.178, 6.245, 23.915], [7.599, 6.25, 20.304], [0.365, 4.474, 20.664], [9.871, 6.211, 19.188], [0.478, 8.003, 20.584], [9.396, 4.501, 23.56], [2.208, 7.691, 16.203], [3.542, 1.247, 17.925], [3.034, 0.999, 23.746], [10.457, 2.743, 22.856], [5.172, 8.809, 17.446], [6.872, 9.753, 22.203], [8.361, 4.405, 21.851], [2.438, 6.29, 21.93], [8.177, 9.747, 23.925], [10.456, 6.248, 22.859], [10.456, 9.747, 22.868], [5.981, 8.003, 22.826], [0.669, 4.496, 24.632], [3.965, 4.512, 21.904], [3.966, 1.012, 21.885], [6.837, 9.794, 18.026], [8.828, 4.546, 19.831], [3.332, 3.075, 14.55], [7.907, 4.208, 18.043], [9.394, 8.001, 23.568], [8.966, 7.921, 19.842], [3.036, 4.503, 23.744], [1.683, 6.276, 18.101], [3.008, 8.018, 19.901], [2.444, 9.732, 21.89], [8.061, 1.053, 18.118], [0.536, 0.971, 20.626], [3.285, 4.546, 17.93], [4.932, 9.756, 21.356], [0.669, 1.001, 24.641], [9.066, 0.958, 19.888], [4.713, 3.2, 18.233], [4.389, 6.189, 17.973], [2.854, 4.581, 19.995], [1.708, 2.748, 23.792], [0.668, 7.995, 24.64], [7.439, 9.648, 20.004], [1.477, 9.757, 19.989], [0.463, 5.394, 15.924], [3.008, 1.118, 19.998], [2.445, 2.786, 21.933], [6.462, 5.728, 13.774], [2.415, 8.381, 10.609], [2.433, 9.935, 18.082], [6.9, 5.463, 10.856], [9.89, 2.784, 16.576], [6.325, 1.183, 14.597], [1.959, 9.815, 14.693], [8.033, 2.449, 12.963], [8.763, 9.939, 12.021], [3.55, 1.43, 15.905], [7.738, 7.383, 15.236], [1.695, 1.263, 12.253], [9.943, 2.714, 19.195], [6.234, 5.382, 16.328], [9.843, 6.126, 13.617]]}, "structure_after_r2SCAN": {"cell_angstrom": [10.5, 10.5, 30.0], "elements": "O O Si O Si Si Si O O O O Si O O O O O O O Si O Si O Si O Si Si O O Si O Si O O O O O Si O O Si O Si Si O O Si O O O O Si Si O O O Si O Si O O O O O O O O Si O Si Si O O O O O Hf O O Hf Hf Hf O O Hf O O O O O Hf O O Hf Hf Hf Hf O O O O O Hf O Hf O O O Hf O O O O O O O Hf Hf Hf Hf Hf O Hf Hf O O O O O O Hf O O Hf O O O Hf O O Hf O O O O O O Ba Ba Ag Ba Ag Ba O O O O Ba Ba", "tags": "101011100100100101101010100100100100001110111010000001001110011101100010112121111111211222211212121111211221211222221111112121111111211112211111111111111111111", "positions_angstrom": [[3.517, 1.32, 10.238], [4.858, 1.587, 7.827], [3.755, 7.768, 10.238], [4.294, 5.002, 6.905], [0.534, 2.248, 13.106], [3.23, 1.222, 11.839], [8.35, 8.339, 16.088], [9.667, 4.363, 6.31], [8.791, 8.791, 8.453], [9.803, 1.349, 13.6], [9.619, 6.216, 7.973], [8.195, 3.984, 6.931], [1.453, 6.74, 12.192], [8.882, 0.385, 5.359], [7.023, 5.058, 6.574], [10.345, 3.004, 9.896], [2.601, 3.229, 6.094], [4.937, 8.675, 10.913], [3.546, 10.21, 12.481], [2.325, 1.642, 6.195], [0.412, 9.013, 12.516], [7.65, 1.052, 6.204], [3.56, 4.54, 15.725], [9.894, 7.629, 8.71], [9.958, 7.977, 16.107], [5.708, 5.776, 7.162], [1.197, 8.036, 6.434], [9.436, 5.326, 10.929], [0.794, 8.129, 8.031], [0.125, 5.529, 6.879], [3.751, 6.317, 11.013], [8.999, 10.402, 8.459], [2.305, 1.253, 7.798], [7.837, 9.842, 15.9], [0.942, 1.291, 5.452], [7.701, 0.554, 7.756], [5.988, 5.991, 8.75], [3.509, 1.893, 8.705], [6.144, 10.569, 12.56], [7.625, 7.746, 12.305], [2.51, 5.551, 11.75], [0.524, 9.231, 5.581], [0.698, 6.829, 16.297], [6.636, 7.342, 13.482], [0.025, 3.626, 12.431], [8.339, 3.732, 8.527], [1.0, 8.094, 11.354], [3.242, 3.494, 8.714], [4.696, 9.592, 7.271], [5.389, 7.23, 6.501], [7.774, 2.646, 6.152], [4.857, 0.524, 6.569], [4.173, 8.086, 7.178], [7.745, 2.798, 10.899], [3.883, 7.493, 8.672], [3.593, 0.827, 5.586], [8.776, 2.609, 9.709], [7.688, 7.985, 17.548], [0.094, 4.258, 10.881], [1.544, 5.079, 7.539], [6.196, 0.616, 5.671], [4.063, 2.247, 12.749], [1.635, 4.717, 10.664], [10.261, 7.795, 10.304], [0.556, 6.672, 5.813], [9.038, 0.892, 9.743], [2.922, 4.689, 13.004], [10.387, 0.167, 5.938], [2.803, 8.039, 6.318], [2.924, 4.26, 7.309], [5.028, 9.451, 12.363], [10.269, 0.291, 7.549], [4.545, 2.881, 21.002], [8.007, 1.019, 21.424], [5.605, 4.62, 22.428], [5.197, 0.891, 17.912], [1.331, 6.366, 23.405], [4.543, 6.376, 20.987], [1.713, 2.907, 17.754], [0.933, 6.322, 19.808], [6.353, 2.688, 17.74], [3.22, 8.078, 17.569], [6.48, 2.866, 15.747], [8.023, 8.236, 21.444], [9.016, 1.117, 23.183], [7.089, 2.796, 19.789], [9.642, 9.853, 18.783], [5.604, 1.119, 22.436], [7.802, 2.867, 23.53], [2.66, 8.118, 23.367], [6.493, 6.372, 21.81], [1.297, 2.697, 14.47], [5.275, 8.295, 13.524], [1.331, 9.863, 23.409], [3.598, 8.126, 21.52], [6.494, 2.868, 21.811], [1.04, 2.892, 19.736], [7.8, 6.362, 23.526], [7.25, 6.378, 19.921], [0.015, 4.603, 20.317], [9.541, 6.338, 18.822], [0.122, 8.136, 20.229], [9.018, 4.618, 23.17], [2.006, 7.738, 15.858], [3.266, 1.37, 17.626], [2.656, 1.116, 23.356], [10.079, 2.86, 22.467], [4.909, 8.894, 17.065], [6.494, 9.87, 21.814], [7.974, 4.526, 21.47], [2.08, 6.416, 21.557], [7.799, 9.864, 23.536], [10.078, 6.365, 22.47], [10.078, 9.863, 22.478], [5.603, 8.119, 22.437], [0.291, 4.613, 24.243], [3.602, 4.627, 21.536], [3.6, 1.125, 21.523], [6.572, 9.926, 17.604], [8.497, 4.679, 19.475], [3.226, 3.196, 14.362], [7.6, 4.347, 17.686], [9.016, 8.118, 23.179], [8.634, 8.051, 19.482], [2.658, 4.619, 23.355], [1.387, 6.364, 17.762], [2.648, 8.155, 19.534], [2.08, 9.852, 21.511], [7.76, 1.197, 17.703], [0.181, 1.09, 20.249], [3.011, 4.662, 17.641], [4.57, 9.872, 20.96], [0.29, 1.118, 24.252], [8.729, 1.088, 19.5], [4.404, 3.289, 17.979], [4.093, 6.316, 17.771], [2.499, 4.684, 19.666], [1.33, 2.865, 23.403], [0.289, 8.112, 24.25], [7.108, 9.768, 19.586], [1.139, 9.88, 19.598], [0.184, 5.505, 15.59], [2.648, 1.205, 19.639], [2.085, 2.887, 21.559], [6.308, 5.785, 13.532], [2.331, 8.518, 10.539], [2.127, 10.053, 17.687], [6.688, 5.244, 10.809], [9.638, 3.039, 16.228], [6.011, 1.322, 14.37], [1.671, 10.003, 14.593], [7.849, 2.724, 13.073], [8.582, 10.109, 11.998], [3.357, 1.506, 15.633], [7.616, 7.467, 14.906], [1.619, 1.422, 12.179], [9.615, 2.852, 18.837], [5.989, 5.682, 16.131], [9.61, 6.243, 13.292]]}, "run_times": ["melt and quench of 2 cells with the learned potential PET-MAD, 64 runs (159 atoms): 2,078 to 5,082 s each on 4 vCPUs (AMD EPYC, Intel Xeon).", "r²SCAN relaxation, 126 runs (159 atoms): 127 to 819 s each on 16 vCPUs (AMD EPYC, Intel Xeon).", "HSE06 single point, 4 runs (159 atoms): 568 to 1,014 s each on 16 vCPUs (AMD EPYC, Intel Xeon)."]}